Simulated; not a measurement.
{"step": "CH3CCH2* → CH3CCH* + H*", "face": "γ-TiAl(110)", "about": "Part of a network of reactions for the thermal atomic layer deposition of TiAl on itself. The slab was cut from the crystal at rev-vdW-DF2's lattice (a = 2.808, c = 4.064 Å), and is 8.4 Å thick, with its lowest 57% of atoms held and Al outermost. Its indices are those of the usual four-atom cell, whose a is √2 times that one. In rev-vdW-DF2 it had the lowest surface energy, by only 1 to 3%, of 8 endings of 5 low-index faces that aren't polar, each in its smallest cell, at chemical potentials midway between those of the film's equilibria with its two neighbouring solids. In rev-vdW-DF2's tests of this slab with Cl, CO and an adatom, a finer k-mesh than the energies' moved an energy of adsorption by up to 0.02 eV (1.3%), a wider cell (where the site was the same) by 0.02 eV (1.4%), and more held layers by 0.09 eV (6.0%), where the percentages are of those energies' mean size. The film is taken to be this form of the crystal, though it may grow in another, or be amorphous. The clean slab has no moment in rev-vdW-DF2, but r²SCAN+rVV10 has a magnetic state that is 5 meV an atom lower, which isn't used.", "method": "Plane-wave PAW DFT in our DFT code. rev-vdW-DF2 made the structures and vibrations, from starts that learned potentials proposed, and r²SCAN+rVV10, optB88-vdW and RPBE are single points on those structures. optB88-vdW is close kin to rev-vdW-DF2, so their agreement shows little, and RPBE has no dispersion, so it binds large fragments too weakly. A star marks what is adsorbed. Each fragment is alone in its cell on a clean face, where a film that grows is crowded and rough. Energies are electronic, with no zero-point energy unless they say so. The slab is Al48Ti36, with its lowest 48 atoms held, in a cell of 1.37 nm² by 25 Å, with a dipole correction. Its k-mesh is 2×2 shifted for structures and 3×3 for energies, which are extrapolated from a Gaussian smearing of 0.2 eV. Each energy had a search for lower electronic states. rev-vdW-DF2's also tested for a magnet, and the other methods have spin only where it found one. Wavenumbers are with the slab held still, so by the reduced mass the stretch of a bond to one of its atoms is too low, by up to about half where that atom is much the lighter. Reactants and products are each at their lowest found, and apart, from runs that aren't among those timed here. Atoms count as bonded within 1.22 times the sum of their covalent radii plus 0.1 Å, and hollows of different stacking aren't told apart.", "search": "The learned potential PET-MAD began 18 scans and 40 guesses with the bonds half made, and refined the lowest, which it also tried at 24 other places. Another learned potential climbed from 32 copies of the lowest tops. DFT tried 2 of the lowest paths, and a lower one may exist. Moves between sites and conformers are taken to be faster than the step. One calculator jumped between all these structures, which is the likely cause of any warning on its trajectory's energy.", "known_errors": ["Against 15 barriers of small molecules on Ru, Rh, Ir and NiAl, derived from measurements (three are those of functionals that match molecular beams, one of them RPBE), the mean absolute error was 0.41 eV (46% of the mean size) in rev-vdW-DF2, 0.50 (55%) in r²SCAN+rVV10, 0.35 (39%) in optB88-vdW and 0.16 (18%) in RPBE. On average rev-vdW-DF2 put the 7 from the gas 0.56 eV (77%) too low, the 5 splittings on the surface 0.29 eV (31%) too low and the 3 recombinations 0.28 eV (22%) too high. In rev-vdW-DF2, 29 differences between them of over 0.2 eV (0.87 on average) were 58% off, and 86% had the right sign. So rev-vdW-DF2 missed our pass mark (0.2 eV and 25%, with differences under 50% off and 85% right in sign). RPBE met it. Trends between faces are barely tested. No measured case had a halogen, a precursor or a large ligand, or was on Mo or a silicide.", "A random 162 steps were searched again on PET-MAD alone, about three times as hard and from another seed. In rev-vdW-DF2 its top was over 0.1 eV lower (about 14% of a typical barrier) in 24, and that much higher in 11. Only 10 of the lower ones were converged saddles that lead to the products, and those were at most 0.5 eV lower.", "As a test of the program alone, VASP made r²SCAN+rVV10 single points on the same structures for 1099 steps of smaller fragments without spin. Its barriers differed from our DFT code's by a mean 0.004 eV (0.6% of their mean size), and by at most 0.03."], "outcome": "The top is a saddle that was converged on DFT's forces, with a negative curvature along its mode. DFT relaxations from its two sides gave the structures before and after it. Those could stop at 0.05 eV/Å, so either may be a shelf and no true minimum.", "top_above_the_reactants_eV": {"rev-vdW-DF2": 0.29, "r²SCAN+rVV10": 0.31, "optB88-vdW": 0.31, "RPBE": 0.34, "range": "0.05 eV, 16% of their mean size (0.02 eV without RPBE)"}, "reaction_energy_eV": {"rev-vdW-DF2": -0.74, "r²SCAN+rVV10": -0.82, "optB88-vdW": -0.75, "RPBE": -0.68, "range": "0.14 eV, 19% of their mean size (0.08 eV without RPBE)", "signs": "agree"}, "rates": {"about": "By transition-state theory, at kT/h over the highest in free energy of the top and the two sides, with no tunnelling, diffusion or count of equivalent paths. Where two fragments meet, a constant is per site, and is to be multiplied by both coverages. The adsorbate's atoms vibrate harmonically on a rigid slab, with imaginary modes and those under 50 cm⁻¹ raised to that, which understates the entropy of what is loosely bound.", "°C": [200, 300, 400], "forward": {"rev-vdW-DF2_zero_point_change_to_the_top_eV": -0.14, "rev-vdW-DF2_prefactor_over_the_top_at_300_°C_per_s": "1.2e+13", "log10_rate_constant_per_s": {"rev-vdW-DF2": [11.4, 11.7, 12.0], "r²SCAN+rVV10": [11.1, 11.5, 11.8], "optB88-vdW": [11.2, 11.6, 11.9], "RPBE": [10.9, 11.3, 11.6], "range": [0.5, 0.4, 0.4], "range_without_RPBE": [0.3, 0.2, 0.2]}}, "backward": {"rev-vdW-DF2_zero_point_change_to_the_top_eV": -0.04, "rev-vdW-DF2_prefactor_over_the_top_at_300_°C_per_s": "8.2e+12", "log10_rate_constant_per_s": {"rev-vdW-DF2": [2.3, 4.2, 5.5], "r²SCAN+rVV10": [1.2, 3.3, 4.8], "optB88-vdW": [2.1, 4.0, 5.4], "RPBE": [2.5, 4.3, 5.7], "range": [1.3, 1.0, 0.9], "range_without_RPBE": [1.1, 0.9, 0.7]}}}, "in_rev-vdW-DF2": {"apart": {"CH3CCH2*": "C to 1 Al and 2 Ti; H to 1 Ti; C to 2 Al and 1 Ti", "CH3CCH*": "C to 2 Al and 2 Ti; C to 2 Al and 1 Ti", "H*": "H to 1 Al and 2 Ti"}, "along_the_path": {"before": {"eV_against_the_top_on_the_structures_mesh": -0.3, "parting_C1–H2_Å": 1.16, "bonded": "C to 1 Al and 2 Ti; H to 1 Ti; C to 2 Al and 1 Ti"}, "top": {"eV_against_the_top_on_the_structures_mesh": 0.0, "parting_C1–H2_Å": 1.6, "bonded": "C to 1 Al and 2 Ti; H to 1 Al and 1 Ti; C to 2 Al and 1 Ti"}, "after": {"eV_against_the_top_on_the_structures_mesh": -1.0, "parting_C1–H2_Å": 2.86, "bonded": "C to 2 Al and 2 Ti; H to 1 Al and 2 Ti; C to 2 Al and 1 Ti"}}, "at_the_top": {"bonds_to_the_slab_Å": {"C1–Ti(s)": [2.19, 2.31], "C1–Al(s)": [2.29], "H2–Ti(s)": [1.85], "H2–Al(s)": [1.99], "C4–Al(s)": [2.02, 2.15], "C4–Ti(s)": [2.38]}, "own_bonds_Å": {"C1–H3": 1.11, "C1–C4": 1.48, "C4–C5": 1.53, "C5–H6": 1.1, "C5–H7": 1.1, "C5–H8": 1.1}, "bader_charge_e": -2.54, "bader_charges_e": {"C1": -0.87, "H2": -0.46, "H3": 0.01, "C4": -1.21, "C5": 0.01, "H6": -0.02, "H7": -0.0, "H8": 0.0}, "work_function_eV": {"clean": 4.29, "with_it": 3.98}, "d_band_centre_of_the_bonded_atoms_when_clean_eV": 1.13, "largest_move_of_a_slab_atom_Å": 0.6, "wavenumbers_cm-1": "870i 146 168 191 244 297 361 456 549 645 826 925 993 1018 1093 1140 1347 1351 1416 1429 2826 2884 2944 2954", "structure_Å": "C1 0.00 0.00 0.58; H2 -0.70 1.43 0.45; H3 0.48 0.36 1.52; C4 -1.00 -1.03 0.93; C5 -0.82 -1.66 2.32; H6 -1.60 -2.40 2.56; H7 0.15 -2.17 2.39; H8 -0.87 -0.88 3.10; Ti(s) 0.12 -1.32 -1.16; Ti(s) 0.05 1.41 -1.25; Al(s) 2.22 0.01 0.03; Al(s) -2.05 2.82 -0.02; Al(s) -1.98 -2.68 -0.06; Al(s) -2.55 0.06 0.24"}}, "run_times": ["a search for a fragment's poses with the learned potential PET-MAD (92 atoms): 505 s on 16 vCPUs (AMD EPYC).", "a search for a step's saddles with the learned potential PET-MAD (92 atoms): 1,032 s on 16 vCPUs (AMD EPYC).", "rev-vdW-DF2 search for a saddle and its ends in our DFT code, with the learned potential PET-MAD choosing the steps (92 atoms): 547 s on 16 vCPUs (AMD EPYC).", "rev-vdW-DF2 relaxation of a slab in our DFT code (84 atoms): 24 s on 16 vCPUs (AMD EPYC).", "rev-vdW-DF2 single point on a slab in our DFT code, with a search for lower electronic states, 3 runs (84 to 92 atoms): 22 to 589 s each on 16 vCPUs (AMD EPYC).", "r²SCAN+rVV10 single point on a slab in our DFT code, with a search for lower electronic states, 2 runs (84 to 92 atoms): 85 to 245 s each on 16 vCPUs (AMD EPYC).", "optB88-vdW single point on a slab in our DFT code, with a search for lower electronic states, 2 runs (84 to 92 atoms): 35 to 59 s each on 16 vCPUs (AMD EPYC).", "RPBE single point on a slab in our DFT code, with a search for lower electronic states, 2 runs (84 to 92 atoms): 26 to 57 s each on 16 vCPUs (AMD EPYC).", "searches for saddles and their ends with a learned potential, and not DFT (92 atoms): 26 s on one shared H100.", "rev-vdW-DF2 force constants of an adsorbate by finite differences in our DFT code, 2 runs (92 atoms): 463 to 780 s each on 16 vCPUs (Intel Xeon)."]}